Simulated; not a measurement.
{"formula": "Y2AlSi", "space_group": "P2_1/m", "property": "electric field gradients and quadrupole couplings", "method": {"name": "r²SCAN", "program": "dft", "known_error": "In our tests on 74 crystals, none a known magnet or with a U, 83 quadrupole couplings lay typically 10% from the measured ones, but small ones can be far off, and in four salts with nearly degenerate d orbitals Fe's Mössbauer splittings were mostly 1.6 to 3 times too large."}, "notes": ["The gradients are for atoms at rest. Vzz is the tensor's principal value of largest size. A coupling is the size of eQVzz/h, for the isotope's tabulated quadrupole moment Q (Stone, IAEA, INDC(NDS)-0833, 2021). A site's number counts its element's sites in the structure's order.", "The gradients are those of the magnetic state, whose order, uneven filling of the orbitals or slight distortion can give a site a gradient or an asymmetry that the structure's symmetry forbids. Where it makes a site's atoms differ, the largest is given. An NQR line leaves out the hyperfine field of that order, which would split it."], "caution": "Some of these results are doubtful; see the notes after them.", "structure": {"cell": {"a": 5.853, "b": 3.978, "c": 8.486, "beta": 107.92}, "sites": [["Y", "2e", 0.2031, 0.25, 0.4239], ["Y", "2e", 0.7194, 0.25, 0.9338], ["Al", "2e", 0.639, 0.25, 0.2854], ["Si", "2e", 0.1443, 0.25, 0.7886]], "relaxed_in": "r²SCAN", "starting_structure": "a calculated one from the Alexandria database"}, "values": {"sites": {"Y1": {"Vzz_1e21_V_per_m2": 2.15, "asymmetry": 0.06}, "Y2": {"Vzz_1e21_V_per_m2": 2.12, "asymmetry": 0.66}, "Al": {"Vzz_1e21_V_per_m2": 1.64, "asymmetry": 0.82, "Vzz_axis": "along b", "isotope": "27Al", "quadrupole_coupling_size_MHz": 5.82, "highest_NQR_line_MHz": 1.59}, "Si": {"Vzz_1e21_V_per_m2": -0.56, "asymmetry": 0.7}}}, "ground_state": {"method": "r²SCAN", "program": "dft", "energy_above_hull_meV_per_atom": 5, "magnetic_order": "antiferromagnetic"}, "notes_on_the_results": {"notes": ["By Löwdin's projections, Al's p orbital along the axis of Vzz holds 0.69 electrons, and the two across it 0.91 each on average. These counts move charge from anions to cations, so they compare only between sites with like neighbours, and to about 0.03 electron. In our tests such counts followed large changes of a gradient, but not always those of about 10%.", "At Y1, Y2 and Si, a coarser mesh of k-points may change the gradient by up to a quarter, or by 0.04 × 10²¹ V/m² where it is small.", "Where the asymmetry is near 1, Vzz's sign and axis say little.", "The remaining notes are on the crystal's structure and ground state.", "The crystal lies 5 meV per atom above another structure of this formula, one built by analogy with a form of Pr₂AlSi, in space group Amm2.", "Only some starts reach its moments, and DFT often gives such a metal moments that the real one lacks, so this one's may not be real."]}, "run_times": {"this_property": ["r²SCAN single point with electric field gradients, 2 runs (16 atoms, spin-polarised): 33 s (486 k-points) and 39 s (264 k-points) on 16 vCPUs.", "r²SCAN single point (16 atoms, 270 k-points, spin-polarised): 66 s on 16 vCPUs (Intel Xeon).", "Together these used 37 vCPU-minutes."]}}